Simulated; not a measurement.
{"formula": "ZnIn2Te2Se2", "space_group": "P1", "property": "phonon spectrum", "method": {"name": "harmonic phonons by finite displacements in r²SCAN+rVV10", "program": "The DFT code for the forces and phonopy 4.13 for the interpolation, with our own scripts for the force constants and sums", "known_error": "In our tests of r²SCAN on insulators without moments, the highest optical frequency at Γ, without any longitudinal shift, was typically 1.3% from the measured one (91 crystals) and the entropy at 298 K 1.2% (62), with nine in ten within about 6 and 4%, but one soft polar mode was 30% too low."}, "notes": ["The force constants are from frozen waves at 8 distinct wavevectors, on a superlattice that is at least 11 Å across.", "The LO–TO splitting is from Born charges and ε∞ found by perturbation theory with r²SCAN.", "The optical frequencies at Γ are without the shift of the longitudinal modes.", "The sums over the modes are given whether or not the crystal survives to each temperature, and leave out anharmonicity and thermal expansion.", "An instability between the calculated wavevectors could be missed, as could a weak one to a uniform strain.", "The Debye temperature is that of a Debye spectrum with the same mean frequency, and can lie far from the usual one, which rests on the sound waves.", "The dispersion's lines are in the reciprocal axes of the conventional cell, and run from Γ up to the wave that doubles the primitive cell. A point with * is interpolated, which is least sure for the lowest branches, and can make a real mode imaginary. At ζ = 0 the longitudinal modes have their shift for that direction.", "Wavevectors q are in the reciprocal axes of the conventional cell.", "The values leave out spin–orbit coupling.", "The remaining notes are on the crystal's structure and ground state.", "The gap in r²SCAN+rVV10 is typically 20 to 30% too narrow, by our tests.", "With spin–orbit coupling a gap in r²SCAN+rVV10 is usually too narrow, so it needn't be nearer the real one than the gap without."], "values": {"has_imaginary_modes": false, "highest_frequency_cm-1": 225, "optical_frequencies_at_gamma_cm-1": [58, 58, 68, 74, 76, 91, 117, 146, 155, 164, 167, 172, 176, 188, 194, 196, 202, 207], "highest_longitudinal_frequency_at_gamma_cm-1": 225, "frequencies_at_zone_boundary_cm-1": {"q = (1/2, 1/2, 1/2)": [30, 38, 42, 44, 50, 58, 66, 80, 95, 132, 148, 149, 166, 168, 172, 180, 185, 198, 201, 204, 210], "q = (1/2, 1/2, 0)": [30, 38, 43, 44, 49, 59, 66, 81, 95, 131, 148, 150, 166, 168, 174, 176, 186, 199, 201, 204, 210], "q = (0, 1/2, 1/2)": [35, 46, 57, 59, 62, 66, 72, 81, 83, 121, 132, 145, 162, 169, 170, 182, 191, 196, 203, 210, 213], "q = (1/2, 0, 0)": [36, 49, 53, 58, 63, 66, 75, 77, 86, 121, 131, 146, 164, 170, 172, 180, 191, 199, 203, 204, 213], "q = (1/2, 0, 1/2)": [36, 48, 56, 59, 64, 64, 72, 77, 86, 120, 131, 146, 163, 169, 173, 184, 188, 198, 203, 206, 212], "q = (0, 1/2, 0)": [40, 47, 54, 56, 61, 69, 73, 76, 86, 122, 131, 147, 164, 170, 171, 185, 192, 199, 202, 206, 208], "q = (0, 0, 1/2)": [43, 43, 47, 47, 56, 64, 67, 71, 76, 117, 145, 154, 163, 170, 173, 182, 189, 198, 202, 207, 220]}, "dispersion_cm-1": {"(ζ, 0, 0)": {"ζ = 0": [0, 0, 0, 58, 59, 68, 74, 77, 92, 117, 146, 155, 165, 169, 176, 179, 188, 196, 198, 204, 220], "ζ = 1/8*": [13, 18, 24, 58, 60, 66, 72, 76, 91, 117, 145, 154, 165, 169, 176, 180, 189, 196, 199, 204, 219], "ζ = 1/4*": [25, 35, 43, 57, 62, 65, 70, 76, 89, 117, 142, 150, 164, 170, 175, 180, 190, 197, 201, 204, 217], "ζ = 3/8*": [33, 45, 51, 59, 62, 66, 72, 76, 87, 119, 136, 147, 164, 170, 173, 180, 191, 198, 203, 204, 214], "ζ = 1/2": [36, 49, 53, 58, 63, 66, 75, 77, 86, 121, 131, 146, 164, 170, 172, 180, 191, 199, 203, 204, 213]}, "(0, ζ, 0)": {"ζ = 0": [0, 0, 0, 58, 58, 68, 74, 76, 93, 117, 148, 155, 167, 167, 172, 178, 194, 196, 202, 207, 211], "ζ = 1/8*": [12, 19, 22, 58, 60, 66, 72, 77, 91, 117, 147, 153, 167, 167, 173, 179, 195, 196, 202, 206, 210], "ζ = 1/4*": [25, 35, 41, 57, 62, 66, 70, 77, 88, 117, 143, 150, 165, 168, 173, 182, 194, 197, 202, 206, 209], "ζ = 3/8*": [35, 45, 52, 57, 61, 68, 71, 77, 86, 119, 136, 148, 164, 169, 172, 184, 193, 199, 202, 206, 209], "ζ = 1/2": [40, 47, 54, 56, 61, 69, 73, 76, 86, 122, 131, 147, 164, 170, 171, 185, 192, 199, 202, 206, 208]}, "(0, 0, ζ)": {"ζ = 0": [0, 0, 0, 58, 58, 68, 74, 76, 96, 117, 146, 155, 167, 170, 173, 176, 188, 194, 197, 206, 222], "ζ = 1/8*": [13, 14, 22, 56, 58, 67, 72, 76, 93, 118, 147, 153, 166, 170, 173, 178, 188, 194, 199, 206, 222], "ζ = 1/4*": [25, 27, 42, 53, 56, 63, 69, 73, 88, 119, 148, 151, 165, 170, 174, 180, 188, 195, 202, 205, 221], "ζ = 3/8*": [36, 38, 49, 52, 57, 60, 66, 70, 82, 118, 146, 153, 164, 170, 174, 181, 189, 197, 202, 206, 220], "ζ = 1/2": [43, 43, 47, 47, 56, 64, 67, 71, 76, 117, 145, 154, 163, 170, 173, 182, 189, 198, 202, 207, 220]}}, "density_of_states": {"bin_width_cm-1": 20, "percent_of_modes": [0, 6, 16, 16, 5, 2, 5, 7, 16, 12, 15, 0]}, "mean_frequency_cm-1": 126, "mean_frequency_by_element_cm-1": {"Zn": 138, "In": 121, "Te": 108, "Se": 142}, "debye_temperature_of_the_mean_frequency_K": 241, "widest_gap_cm-1": 14, "branch_groups": [{"branches": 9, "range_cm-1": [0, 102], "kinetic_energy_percent": {"In": 33, "Te": 33, "Se": 22, "Zn": 12}}, {"branches": 3, "range_cm-1": [116, 155], "kinetic_energy_percent": {"Te": 49, "Se": 34, "In": 10}}, {"branches": 9, "range_cm-1": [162, 225], "kinetic_energy_percent": {"Se": 33, "In": 30, "Zn": 20, "Te": 17}}], "zero_point_energy_meV_per_atom": 23.4, "vibrational_free_energy_meV_per_atom": {"50 K": 22, "100 K": 15, "200 K": -11, "298 K": -50, "600 K": -210, "1000 K": -483}, "vibrational_entropy_J_per_K_mol_atoms": {"50 K": 7.5, "100 K": 17.8, "200 K": 32.5, "298 K": 41.9, "600 K": 59.0, "1000 K": 71.7}, "isochoric_heat_capacity_J_per_K_mol_atoms": {"50 K": 11.0, "100 K": 18.6, "200 K": 23.0, "298 K": 24.0, "600 K": 24.7, "1000 K": 24.9}, "isochoric_specific_heat_at_298_K_J_per_g_K": 0.238, "mean_on_site_force_constant_N_per_m": {"Zn": 87, "In": 128, "Te": 108, "Se": 112}, "rms_displacement_along_one_axis_at_298_K_Å": {"Zn": 0.129, "In": 0.122, "Te": 0.116, "Se": 0.117}, "rms_displacement_along_one_axis_at_0_K_Å": {"Zn": 0.051, "In": 0.043, "Te": 0.041, "Se": 0.046}, "rms_displacement_by_axis_at_298_K_Å": {"Zn": {"a": 0.129, "b": 0.128, "c": 0.126}, "In": {"a": 0.124, "b": 0.123, "c": 0.118}, "Te": {"a": 0.119, "b": 0.115, "c": 0.115}, "Se": {"a": 0.116, "b": 0.119, "c": 0.114}}}, "structure": {"cell": {"a": 5.873, "b": 5.975, "c": 7.273, "alpha": 113.28, "beta": 113.78, "gamma": 89.95}, "sites": [["Zn", "1a", 0, 0, 0], ["In", "1a", 0.5018, 0.4708, 0.0062], ["In", "1a", 0.7307, 0.2332, 0.5034], ["Te", "1a", 0.1323, 0.6365, 0.7302], ["Te", "1a", 0.9264, 0.8531, 0.2739], ["Se", "1a", 0.344, 0.367, 0.2568], ["Se", "1a", 0.6118, 0.0805, 0.7504]], "relaxed_in": "r²SCAN+rVV10", "starting_structure": "a calculated one from the Open Quantum Materials Database"}, "ground_state": {"method": "r²SCAN+rVV10", "program": "dft", "energy_above_hull_meV_per_atom": 10, "magnetic_order": "none"}, "notes_on_the_results": {"notes": ["The zone's boundary is listed only where a wave doubles the cell. The softest mode there has 40% of its kinetic energy on In, 35% on Te and 18% on Se."]}, "run_times": {"this_property": ["r²SCAN+rVV10 single point, 190 runs: from 11 s (7 atoms, 192 k-points) to 58 s (14 atoms, 96 k-points) on 16 vCPUs, summing to 86 min.", "r²SCAN DFPT permittivity and Born charges with their ground state (7 atoms, 150 k-points, 567-point k-mesh for the density and further k-points of its own for the field's response): 3.6 min on 16 vCPUs (AMD EPYC).", "phonopy, phonon spectrum and thermal properties from given force constants (7 atoms): 2 s on 4 vCPUs (AMD EPYC).", "phonopy, phonon density of states from given force constants (7 atoms): 1 s on 4 vCPUs (AMD EPYC).", "phonopy, phonon dispersion from given force constants (7 atoms): 2 s on 4 vCPUs (AMD EPYC).", "Together these used 24 vCPU-hours."]}}